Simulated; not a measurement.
{"formula": "LiEuLuS3", "space_group": "C2/m", "property": "Bader charges", "method": {"name": "r²SCAN, with Bader's analysis of the density", "program": "our DFT code", "known_error": "In our tests on over 100 crystals, our DFT code's and VASP's mean charges of an element differed by 0.01 e in the median, and by about 0.3 e at most, in perchlorates, where our DFT code's match a calculation with all the electrons."}, "notes": ["Sites are numbered by element in the order of the structure's list, and are given only where an element's atoms differ by 0.05 e or more.", "A Bader charge is not an oxidation state: in a salt it's usually smaller, and in an alloy it also counts how the atoms share the space.", "Our own script averages the atoms' charges, and gives any maximum of the density on a bond between two like atoms of a non-metal or metalloid to those atoms.", "Electrons between the atoms, as in an electride, count as an atom's unless the density has a maximum there.", "The remaining notes are on the crystal's structure and ground state.", "r²SCAN can make the volume of a compound of divalent Eu 5% too small.", "r²SCAN can choose the wrong magnetic order in a metal."], "caution": "The crystal's structure or ground state is in some doubt; see the notes after the results.", "structure": {"cell": {"a": 16.602, "b": 3.868, "c": 8.144, "beta": 104.18}, "sites": [["Li", "4i", 0.0025, 0, 0.6991], ["Eu", "4i", 0.3648, 0, 0.934], ["Lu", "4i", 0.3342, 0, 0.4127], ["S", "2a", 0, 0, 0], ["S", "2d", 0, 0.5, 0.5], ["S", "4i", 0.1681, 0, 0.3582], ["S", "4i", 0.1749, 0, 0.8149]], "relaxed_in": "r²SCAN", "starting_structure": "a calculated one from the Open Quantum Materials Database"}, "values": {"mean_charges_e": {"Li": 0.89, "Eu": 1.52, "Lu": 1.97, "S": -1.46}, "charges_of_unlike_sites_e": {"S1": -1.49, "S2": -1.55, "S3": -1.43, "S4": -1.43}, "mean_basin_volumes_Å3": {"Li": 3.7, "Eu": 19.7, "Lu": 13.6, "S": 29.9}}, "ground_state": {"method": "r²SCAN", "program": "our DFT code", "energy_above_hull_meV_per_atom": 11, "magnetic_order": "antiferromagnetic", "kind_of_order_is_decided_in_this_method": false}, "notes_on_the_results": {"notes": ["The remaining notes are on the crystal's structure and ground state.", "The magnetic order is undecided, since the lowest states are too close to rank with confidence.", "r²SCAN puts europium's filled 4f states too high, which often closes a gap. In that functional the crystal's electrons nearly fill whole bands, so the real one may well be a semiconductor."]}, "run_times": {"this_property": ["Our DFT code, r²SCAN single point with Bader charges (24 atoms, 196 k-points, spin-polarised): 96 s on 16 vCPUs (Intel Xeon)."]}}